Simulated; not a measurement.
{"formula": "HfOs", "space_group": "Pm-3m", "property": "Seebeck coefficient against doping and temperature", "of": {"carriers": "electrons"}, "method": {"name": "Boltzmann equation at a constant relaxation time, on r²SCAN's bands with spin–orbit coupling", "program": "The DFT code and BoltzTraP2 26.3.1", "known_error": "In our tests on six undoped semimetals at 300 K, it had the wrong sign in four, and missed the measured coefficients by 9 to 177 μV/K. In later tests with the DFT code on ScAs and WSi₂, whose bands overlap by over 1 eV, it had the right signs, and missed their small coefficients by up to 7 μV/K. Our only test on a doped crystal whose bands overlap by over 0.1 eV in r²SCAN was Cu₃SbSe₄, which is really a semiconductor, and there it missed measured coefficients by up to 340 μV/K."}, "notes": ["Each mass is that of one parabolic band with as many electrons and the same conductivity or Seebeck coefficient. Those are of the electrons alone, and count the undoped crystal's own among them.", "While one sign of carrier conducts, the coefficient depends on how the relaxation time changes with energy, and not on its length. The second set of values has scattering in proportion to the density of states, which in doped crystals missed measurements by more, nearly always falling short, and sometimes had the wrong sign. Among undoped semimetals it had the measured sign in CoSi, NbP, NbAs, TaAs and ScAs, but on r²SCAN's bands not in Fe₂VAl.", "Doping only moves the Fermi level in the static crystal's bands, which is crude at 10²¹ per cm³. Phonon drag and polarons are left out, and whether the crystal can be so doped or so heated isn't calculated."], "caution": "Some of these results are doubtful; see the notes after them.", "structure": {"cell": {"a": 3.244}, "sites": [["Hf", "1a", 0, 0, 0], ["Os", "1b", 0.5, 0.5, 0.5]], "relaxed_in": "r²SCAN", "starting_structure": "a measured one from the Crystallography Open Database"}, "values": {"net_doping_per_cm3": [1e+18, 1e+19, 1e+20, 1e+21], "seebeck_coefficient_microvolt_per_K": {"300 K": [4, 4, 5, 4], "600 K": [9, 9, 9, 7], "900 K": [14, 14, 14, 10]}, "seebeck_coefficient_with_scattering_by_density_of_states_microvolt_per_K": {"300 K": [2, 2, 2, 2], "600 K": [5, 5, 5, 4], "900 K": [7, 7, 7, 7]}, "conductivity_over_relaxation_time_1e18_per_ohm_m_s": {"300 K": [270, 270, 270, 250], "600 K": [280, 280, 270, 260], "900 K": [280, 280, 280, 260]}, "undoped_seebeck_coefficient_microvolt_per_K": {"300 K": 4, "600 K": 9, "900 K": 14}, "undoped_seebeck_coefficient_with_scattering_by_density_of_states_microvolt_per_K": {"300 K": 2, "600 K": 5, "900 K": 7}, "undoped_conductivity_over_relaxation_time_1e18_per_ohm_m_s": {"300 K": 270, "600 K": 280, "900 K": 280}, "undoped_carriers_of_each_sign_per_cm3": {"300 K": 1.3e+21, "600 K": 1.3e+21, "900 K": 1.3e+21}, "fermi_level_above_the_conduction_band_bottom_eV": {"300 K": [0.63, 0.63, 0.65, 0.77], "600 K": [0.63, 0.64, 0.65, 0.77], "900 K": [0.64, 0.64, 0.65, 0.78]}, "conductivity_mass_in_electron_masses": {"300 K": [0.35, 0.35, 0.36, 0.38], "600 K": [0.36, 0.36, 0.36, 0.38], "900 K": [0.36, 0.36, 0.36, 0.39]}, "seebeck_mass_in_electron_masses": {"300 K": [0.57, 0.58, 0.58, 0.6], "600 K": [0.58, 0.58, 0.58, 0.6], "900 K": [0.58, 0.58, 0.58, 0.6]}, "overlap_of_these_bands_eV": 1.31}, "ground_state": {"method": "r²SCAN", "program": "dft", "energy_above_hull_meV_per_atom": 0, "magnetic_order": "none"}, "notes_on_the_results": {"notes": ["The undoped crystal's own electrons and holes change the coefficient by 10 μV/K or more up to 10²¹ per cm³ at 300 K, up to 10²¹ at 600 K and up to 10²¹ at 900 K, and the second set's often at heavier doping and lower temperature too. Those values, of which some even have their sign reversed, hang on the overlap, and on giving electrons and holes the same relaxation time. HSE06 gives these bands no gap.", "The bands have an overlap of 1.31 eV, against an overlap of 1.48 eV without spin–orbit coupling. A narrow gap or an overlap can change much with the method, and these results with it.", "Within 0.3 eV of their bottom, the conduction bands have minima at a point near k = (0.5, 0.02, 0.01) (3 valleys). Here k is in the reciprocal axes of the conventional cell. Valleys with a barrier of under 15 meV between them count as one.", "BoltzTraP2 interpolated the bands from 704 k-points that symmetry leaves distinct, and misses further points in and around the overlap by about 1 meV.", "If the real crystal has a gap, even HSE06 may leave it too narrow or closed, since the structure was relaxed without one, which can move the bonds that set it.", "The undoped values hang on the overlap, and the coefficient above all on the assumption that electrons and holes have the same relaxation time.", "No doping that was calculated gives the coefficient the carriers' own sign, so they have no power factor."]}, "run_times": {"this_property": ["r²SCAN+SOC single point with band energies, 4 runs (2 atoms, 1,458 k-points): from 13 s (bands at 55 k-points) to 27 s (bands at 249 k-points) on 4 vCPUs (Intel Xeon), summing to 89 s.", "BoltzTraP2, band interpolation and Boltzmann transport (2 atoms, 6 bands, 704 irreducible k-points): 70 s on 4 vCPUs (AMD EPYC).", "BoltzTraP2, band interpolation and search for valleys (2 atoms, 6 bands, 704 irreducible k-points): 64 s on 4 vCPUs (AMD EPYC).", "Together these used 15 vCPU-minutes."]}}